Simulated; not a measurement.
{"material": "amorphous Pr₀.₇Be₀.₃O₁.₃₅ on InGaAs₂", "family": "amorphous insulators on silicon, germanium and other cubic channels", "design": {"channel": "InGaAs2", "host": "Pr", "guest": "Be", "share": 0.3, "nitrogen": 0}, "what": "one periodic stack of amorphous Pr₀.₇Be₀.₃O₁.₃₅ and InGaAs₂(001), with two interfaces", "formula": "Be18Ga24In24Pr42As40O93", "method": "A stack is periodic, with two abrupt interfaces on InGaAs₂(001), and has no native oxide, interlayer, hydrogen or fixed charge. Both of the channel's faces end in Ga and In. The insulator has just enough extra anions to take the electrons of the faces' cut bonds. The channel is an unstrained, ordered cell of eight atoms, and not a random alloy. The insulator was melted and quenched between the faces by the learned potential PET-MAD, with every mass set to 25 u, under restraints that keep the channel whole, its back bonds free of anions, the anions apart and the film unpolarised. Then r²SCAN relaxed it for up to about eight steps at one k-point, with the channel's inner planes held, and lined up the two sides by the potentials at their atoms. The insulator's edges are medians over 6 cells of the glass alone, which PET-MAD quenched and r²SCAN relaxed. They are from PBE0 with 1/ε∞ of exact exchange, in one snapshot of PET-MAD's zero-point and 300 K vibrations. The channel's edges are HSE06's at r²SCAN's lattice, with the valence edge raised as spin–orbit coupling raises r²SCAN's. The code is our DFT code, but for the channel's lattice and spin–orbit shift and the glass's ε∞, which are VASP's.", "check_against_measurements": {"summary": "This method failed its check, against internal photoemission from one group on 12 channels and photoemission from seven groups on silicon. Between channels, a change in the insulator's conduction edge over the channel's valence edge was 0.68 eV off (root mean square), where 0.5 was allowed and predicting no change gives 0.70. A change of insulator was 0.69 eV off for electrons, against 0.64, and 0.87 for holes, against 0.92. Without silica, both were about twice as far off as predicting no change. Against internal photoemission, the conduction edges of insulators other than silica lay 0.5 eV too low on silicon, on average, and 0.5 eV too high on germanium. Barriers for holes were 0.7 eV too high on average, and Al₂O₃'s and HfO₂'s on silicon 0.9 to 2.3 eV too high. Nine of the alloy channels weren't compared, SiGe among them. The channel's gap, which the barrier for electrons subtracts, is unchecked, as are the density, the permittivity and the bonds.", "properties": {}}, "known_limit": "Where our DFT code holds a lanthanide's 4f shell in the core, it uses pslibrary's PAW files with an added f projector. That projector was set by agreement with VASP, so a repeat in VASP isn't wholly independent.", "caveats": ["The potential feels no long-range field, and it sets where the ions near the interface end up, and so the interface's dipole. Melting eight pairs again in r²SCAN moved their mean barriers by up to 0.7 eV, and the standard errors leave that out.", "A stack has a gap if r²SCAN gives it over 0.3 eV at its one k-point. The others are averaged in, and the mean is unsound if they are the majority.", "The learned potential treated Pr as La. DFT has Pr with its 4f shell in the core, so the edges leave out any 4f levels.", "By our own rule, a cell is partly crystallised if its cations' strongest Bragg peak is over half a perfect crystal's. Glassy ones have 0.15 to 0.4 of it, and some lie between.", "The hybrid's gaps of these glasses can miss those of real films by about 2 eV either way. Silica's is 9.9 eV against a measured 8.9 (Afanas'ev and Stesmans, 2000)."], "this_stack": {"electron_barrier_ev": 3.261, "hole_barrier_ev": 1.695, "r2scan_gap_at_one_k_point_ev": 1.499}, "mean_of_all_stacks": {"electron_barrier_ev": 2.903, "hole_barrier_ev": 2.051, "percent_with_a_gap": 90.0}, "partly_crystallised": false, "strongest_bragg_peak_of_the_cations": 0.161, "mean_atom_of_the_channel_faces": {"bonds_to_insulator_anions": 2.125, "bonds_to_insulator_cations": 0.062, "bonds_along_the_face": 0.0, "share_with_under_four_bonds": 0.0}, "largest_force_left_ev_angstrom": 0.467, "quench_ps": 13.8, "structure_from_learned_potential": {"lattice_angstrom": [[11.782, 0.0, 0.0], [0.0, 11.782, 0.0], [0.0, 0.0, 33.317]], "sites_fractional": [["Ga", 0.0341, 0.0288, 0.4445], ["In", 0.2448, 0.251, 0.4365], ["Ga", 0.0091, 0.5034, 0.4363], ["In", 0.2811, 0.7728, 0.4234], ["Ga", 0.5113, 0.9252, 0.467], ["In", 0.7953, 0.29, 0.4454], ["Ga", 0.5558, 0.509, 0.4496], ["In", 0.7359, 0.7334, 0.4395], ["As", 0.1138, 0.3757, 0.3934], ["As", 0.402, 0.1257, 0.4046], ["As", 0.1177, 0.8883, 0.3961], ["As", 0.4028, 0.6085, 0.3998], ["As", 0.632, 0.3775, 0.3999], ["As", 0.8929, 0.1299, 0.4013], ["As", 0.6081, 0.8773, 0.4017], ["As", 0.8911, 0.6338, 0.3964], ["Ga", 0.9992, 0.2486, 0.3521], ["In", 0.2662, 0.0189, 0.3541], ["Ga", 0.0023, 0.7545, 0.352], ["In", 0.2533, 0.5015, 0.3527], ["Ga", 0.4979, 0.2493, 0.3557], ["In", 0.7508, 0.0052, 0.3561], ["Ga", 0.5019, 0.7503, 0.3538], ["In", 0.7552, 0.505, 0.353], ["As", 0.1151, 0.125, 0.3094], ["As", 0.385, 0.375, 0.3094], ["As", 0.1151, 0.625, 0.3094], ["As", 0.385, 0.875, 0.3094], ["As", 0.6151, 0.125, 0.3094], ["As", 0.885, 0.375, 0.3094], ["As", 0.6151, 0.625, 0.3094], ["As", 0.885, 0.875, 0.3094], ["Ga", 0.0, 0.0, 0.2652], ["In", 0.25, 0.25, 0.2652], ["Ga", 0.0, 0.5, 0.2652], ["In", 0.25, 0.75, 0.2652], ["Ga", 0.5, 0.0, 0.2652], ["In", 0.75, 0.25, 0.2652], ["Ga", 0.5, 0.5, 0.2652], ["In", 0.75, 0.75, 0.2652], ["As", 0.1151, 0.375, 0.221], ["As", 0.385, 0.125, 0.221], ["As", 0.1151, 0.875, 0.221], ["As", 0.385, 0.625, 0.221], ["As", 0.6151, 0.375, 0.221], ["As", 0.885, 0.125, 0.221], ["As", 0.6151, 0.875, 0.221], ["As", 0.885, 0.625, 0.221], ["Ga", 0.0, 0.25, 0.1768], ["In", 0.25, 0.0, 0.1768], ["Ga", 0.0, 0.75, 0.1768], ["In", 0.25, 0.5, 0.1768], ["Ga", 0.5, 0.25, 0.1768], ["In", 0.75, 0.0, 0.1768], ["Ga", 0.5, 0.75, 0.1768], ["In", 0.75, 0.5, 0.1768], ["As", 0.1151, 0.125, 0.1326], ["As", 0.385, 0.375, 0.1326], ["As", 0.1151, 0.625, 0.1326], ["As", 0.385, 0.875, 0.1326], ["As", 0.6151, 0.125, 0.1326], ["As", 0.885, 0.375, 0.1326], ["As", 0.6151, 0.625, 0.1326], ["As", 0.885, 0.875, 0.1326], ["Ga", 0.9984, 0.0049, 0.0897], ["In", 0.2533, 0.2482, 0.0869], ["Ga", 0.9998, 0.5002, 0.0872], ["In", 0.25, 0.7505, 0.0884], ["Ga", 0.4979, 0.0021, 0.0892], ["In", 0.7448, 0.2558, 0.0874], ["Ga", 0.5069, 0.4967, 0.0884], ["In", 0.7585, 0.7386, 0.088], ["As", 0.1198, 0.3778, 0.0402], ["As", 0.3958, 0.1281, 0.0406], ["As", 0.1152, 0.8829, 0.0471], ["As", 0.3931, 0.6266, 0.0445], ["As", 0.6277, 0.3895, 0.0394], ["As", 0.8919, 0.14, 0.0435], ["As", 0.6178, 0.8731, 0.0477], ["As", 0.8871, 0.6141, 0.0386], ["Ga", 0.0235, 0.2424, 0.9932], ["In", 0.2327, 0.0229, 0.0028], ["Ga", 0.9909, 0.7706, 0.0033], ["In", 0.2817, 0.4841, 0.0006], ["Ga", 0.4979, 0.2781, 0.9977], ["In", 0.7789, 0.979, 0.011], ["Ga", 0.5224, 0.7408, 0.0025], ["In", 0.7471, 0.5148, 0.9804], ["O", 0.3076, 0.2137, 0.6309], ["Be", 0.096, 0.1068, 0.7765], ["O", 0.6108, 0.927, 0.8819], ["Be", 0.7297, 0.0726, 0.6545], ["Pr", 0.0404, 0.9707, 0.9234], ["Pr", 0.6185, 0.2894, 0.7416], ["O", 0.557, 0.6422, 0.7864], ["O", 0.1105, 0.5935, 0.4655], ["O", 0.4133, 0.1036, 0.8892], ["O", 0.1521, 0.1205, 0.8907], ["O", 0.8537, 0.3411, 0.8473], ["O", 0.1219, 0.145, 0.464], ["O", 0.7845, 0.8962, 0.5679], ["O", 0.0683, 0.6531, 0.6391], ["O", 0.4245, 0.0175, 0.5031], ["Pr", 0.862, 0.6236, 0.863], ["O", 0.6771, 0.8584, 0.7935], ["O", 0.9085, 0.0941, 0.9011], ["Pr", 0.5568, 0.9627, 0.5701], ["Pr", 0.6734, 0.9786, 0.7323], ["O", 0.8224, 0.4226, 0.6368], ["Pr", 0.9023, 0.396, 0.7792], ["O", 0.1772, 0.6923, 0.5429], ["Be", 0.894, 0.4664, 0.5138], ["Pr", 0.548, 0.1207, 0.8342], ["O", 0.4168, 0.9409, 0.8142], ["Pr", 0.0149, 0.248, 0.8688], ["O", 0.3536, 0.1681, 0.8082], ["Pr", 0.5806, 0.4832, 0.8306], ["O", 0.6441, 0.1463, 0.5691], ["O", 0.2221, 0.8019, 0.6112], ["O", 0.0748, 0.8933, 0.6523], ["Pr", 0.1182, 0.5649, 0.7261], ["O", 0.2802, 0.4212, 0.7207], ["O", 0.7794, 0.6447, 0.6061], ["Pr", 0.9688, 0.0466, 0.6149], ["Pr", 0.8017, 0.0039, 0.5088], ["Pr", 0.7355, 0.8109, 0.643], ["Pr", 0.9381, 0.523, 0.6014], ["O", 0.8864, 0.8674, 0.9788], ["O", 0.6987, 0.0123, 0.9561], ["O", 0.8251, 0.2344, 0.7526], ["O", 0.3108, 0.9837, 0.6554], ["O", 0.6382, 0.6507, 0.8809], ["Pr", 0.5038, 0.5684, 0.9252], ["O", 0.1769, 0.0341, 0.6007], ["Pr", 0.1715, 0.2726, 0.6821], ["Be", 0.744, 0.2614, 0.8418], ["O", 0.4799, 0.3872, 0.8909], ["O", 0.044, 0.7417, 0.7391], ["O", 0.254, 0.5517, 0.9432], ["O", 0.8684, 0.8247, 0.8895], ["O", 0.7445, 0.4399, 0.7181], ["O", 0.8329, 0.9876, 0.668], ["O", 0.0577, 0.5825, 0.8781], ["O", 0.3067, 0.4849, 0.5611], ["O", 0.4679, 0.7902, 0.9531], ["Pr", 0.372, 0.0536, 0.7458], ["O", 0.4365, 0.2474, 0.529], ["O", 0.0098, 0.1819, 0.8007], ["Be", 0.1063, 0.7753, 0.6366], ["Pr", 0.2351, 0.3036, 0.5724], ["O", 0.0213, 0.1706, 0.6607], ["Be", 0.3969, 0.3652, 0.7096], ["O", 0.9888, 0.9541, 0.4894], ["Be", 0.2993, 0.0808, 0.6212], ["O", 0.7738, 0.135, 0.8237], ["O", 0.3245, 0.6588, 0.6806], ["O", 0.9588, 0.3174, 0.9501], ["Pr", 0.9696, 0.9138, 0.717], ["Pr", 0.0406, 0.5364, 0.9436], ["O", 0.6199, 0.9929, 0.6396], ["O", 0.5494, 0.216, 0.9498], ["O", 0.0623, 0.2481, 0.5364], ["Pr", 0.8629, 0.2824, 0.6822], ["Pr", 0.8164, 0.9409, 0.8339], ["Be", 0.9339, 0.2596, 0.5443], ["Pr", 0.7436, 0.6867, 0.7607], ["Pr", 0.0124, 0.7416, 0.4997], ["O", 0.6375, 0.3094, 0.8107], ["O", 0.6549, 0.4189, 0.9382], ["O", 0.3811, 0.6651, 0.8762], ["O", 0.7222, 0.2105, 0.4926], ["O", 0.9081, 0.5911, 0.5293], ["Be", 0.3357, 0.9191, 0.5052], ["O", 0.3744, 0.8307, 0.473], ["O", 0.2828, 0.9512, 0.9488], ["Pr", 0.652, 0.5065, 0.6583], ["Be", 0.7671, 0.1537, 0.5834], ["Pr", 0.6268, 0.3217, 0.5417], ["O", 0.6035, 0.6951, 0.6795], ["O", 0.7756, 0.5412, 0.8069], ["Pr", 0.2488, 0.5827, 0.62], ["Pr", 0.2616, 0.0163, 0.8474], ["O", 0.632, 0.6523, 0.9761], ["O", 0.2809, 0.3607, 0.4851], ["Pr", 0.0952, 0.7871, 0.804], ["O", 0.1773, 0.1657, 0.745], ["O", 0.3839, 0.0652, 0.58], ["Pr", 0.2838, 0.5612, 0.5022], ["O", 0.6415, 0.6178, 0.474], ["Be", 0.8612, 0.1397, 0.784], ["O", 0.5714, 0.3595, 0.6107], ["Be", 0.2196, 0.7993, 0.5643], ["Pr", 0.3233, 0.2706, 0.9092], ["Pr", 0.7139, 0.7148, 0.5435], ["O", 0.375, 0.3532, 0.9753], ["O", 0.6215, 0.8955, 0.5041], ["O", 0.1277, 0.9797, 0.787], ["O", 0.0944, 0.4664, 0.7894], ["O", 0.5574, 0.105, 0.7654], ["Pr", 0.7274, 0.8042, 0.9311], ["O", 0.6654, 0.2425, 0.8842], ["Pr", 0.5161, 0.1972, 0.6396], ["Be", 0.2001, 0.9331, 0.6335], ["O", 0.2071, 0.3522, 0.8617], ["Be", 0.3818, 0.1251, 0.5314], ["O", 0.8738, 0.1445, 0.556], ["O", 0.0836, 0.73, 0.961], ["O", 0.8541, 0.5928, 0.9364], ["O", 0.4858, 0.91, 0.7184], ["Be", 0.2497, 0.0246, 0.5615], ["O", 0.1584, 0.8585, 0.8755], ["O", 0.8666, 0.0111, 0.7667], ["O", 0.9007, 0.7562, 0.8105], ["O", 0.414, 0.236, 0.7089], ["O", 0.2431, 0.1273, 0.53], ["O", 0.9024, 0.4275, 0.4683], ["O", 0.2553, 0.9034, 0.5398], ["Be", 0.5847, 0.3223, 0.9138], ["O", 0.825, 0.7901, 0.4894], ["O", 0.1478, 0.4158, 0.6229], ["O", 0.1028, 0.1178, 0.9759], ["O", 0.7952, 0.1603, 0.6265], ["Be", 0.1314, 0.1664, 0.5101], ["O", 0.8691, 0.3753, 0.5459], ["O", 0.6697, 0.1611, 0.6888], ["Pr", 0.7742, 0.1955, 0.9368], ["Pr", 0.2637, 0.7611, 0.9278], ["O", 0.5639, 0.7844, 0.5946], ["O", 0.8029, 0.809, 0.7124], ["Pr", 0.5226, 0.7925, 0.836], ["Pr", 0.2372, 0.5463, 0.8439], ["O", 0.5014, 0.4408, 0.7057], ["Pr", 0.2465, 0.3187, 0.7876], ["Pr", 0.4082, 0.594, 0.7437], ["O", 0.4889, 0.4404, 0.4932], ["O", 0.0184, 0.3975, 0.7106], ["Pr", 0.4402, 0.818, 0.6617], ["Be", 0.4034, 0.3413, 0.4998], ["O", 0.2414, 0.6568, 0.7829], ["Pr", 0.4986, 0.003, 0.9387], ["O", 0.3922, 0.4608, 0.8007]]}, "structure_after_r2scan": {"lattice_angstrom": [[11.782, 0.0, 0.0], [0.0, 11.782, 0.0], [0.0, 0.0, 33.317]], "sites_fractional": [["Ga", 0.0248, 0.0162, 0.4438], ["In", 0.2342, 0.2458, 0.4378], ["Ga", 0.0075, 0.5088, 0.4367], ["In", 0.2417, 0.7308, 0.4301], ["Ga", 0.4915, 0.8868, 0.4714], ["In", 0.8004, 0.284, 0.4469], ["Ga", 0.5495, 0.4968, 0.4512], ["In", 0.7296, 0.7209, 0.442], ["As", 0.1091, 0.3756, 0.3943], ["As", 0.3994, 0.129, 0.4055], ["As", 0.1199, 0.8825, 0.3961], ["As", 0.3977, 0.6026, 0.4009], ["As", 0.6334, 0.3708, 0.4013], ["As", 0.8909, 0.1264, 0.4001], ["As", 0.5967, 0.8654, 0.4054], ["As", 0.8879, 0.6345, 0.3962], ["Ga", 0.9969, 0.2465, 0.352], ["In", 0.266, 0.0162, 0.3556], ["Ga", 0.0028, 0.7557, 0.3522], ["In", 0.2515, 0.4977, 0.3531], ["Ga", 0.4962, 0.2491, 0.3562], ["In", 0.7445, 0.0005, 0.3578], ["Ga", 0.4951, 0.7448, 0.355], ["In", 0.7524, 0.5019, 0.3539], ["As", 0.1151, 0.125, 0.3094], ["As", 0.385, 0.375, 0.3094], ["As", 0.1151, 0.625, 0.3094], ["As", 0.385, 0.875, 0.3094], ["As", 0.6151, 0.125, 0.3094], ["As", 0.885, 0.375, 0.3094], ["As", 0.6151, 0.625, 0.3094], ["As", 0.885, 0.875, 0.3094], ["Ga", 0.0, 0.0, 0.2652], ["In", 0.25, 0.25, 0.2652], ["Ga", 0.0, 0.5, 0.2652], ["In", 0.25, 0.75, 0.2652], ["Ga", 0.5, 0.0, 0.2652], ["In", 0.75, 0.25, 0.2652], ["Ga", 0.5, 0.5, 0.2652], ["In", 0.75, 0.75, 0.2652], ["As", 0.1151, 0.375, 0.221], ["As", 0.385, 0.125, 0.221], ["As", 0.1151, 0.875, 0.221], ["As", 0.385, 0.625, 0.221], ["As", 0.6151, 0.375, 0.221], ["As", 0.885, 0.125, 0.221], ["As", 0.6151, 0.875, 0.221], ["As", 0.885, 0.625, 0.221], ["Ga", 0.0, 0.25, 0.1768], ["In", 0.25, 0.0, 0.1768], ["Ga", 0.0, 0.75, 0.1768], ["In", 0.25, 0.5, 0.1768], ["Ga", 0.5, 0.25, 0.1768], ["In", 0.75, 0.0, 0.1768], ["Ga", 0.5, 0.75, 0.1768], ["In", 0.75, 0.5, 0.1768], ["As", 0.1151, 0.125, 0.1326], ["As", 0.385, 0.375, 0.1326], ["As", 0.1151, 0.625, 0.1326], ["As", 0.385, 0.875, 0.1326], ["As", 0.6151, 0.125, 0.1326], ["As", 0.885, 0.375, 0.1326], ["As", 0.6151, 0.625, 0.1326], ["As", 0.885, 0.875, 0.1326], ["Ga", 0.9963, 0.0058, 0.0888], ["In", 0.2504, 0.2507, 0.0861], ["Ga", 0.9969, 0.5016, 0.0859], ["In", 0.247, 0.7525, 0.0881], ["Ga", 0.4967, 0.0027, 0.0883], ["In", 0.7408, 0.2586, 0.0865], ["Ga", 0.5053, 0.4971, 0.0874], ["In", 0.7561, 0.7401, 0.0869], ["As", 0.1117, 0.3751, 0.0399], ["As", 0.3897, 0.127, 0.0408], ["As", 0.1084, 0.8797, 0.0465], ["As", 0.3877, 0.6258, 0.0451], ["As", 0.6213, 0.3894, 0.0377], ["As", 0.8847, 0.1377, 0.044], ["As", 0.6124, 0.8717, 0.047], ["As", 0.8807, 0.6133, 0.0372], ["Ga", 0.0117, 0.2378, 0.9924], ["In", 0.225, 0.0206, 0.0024], ["Ga", 0.9805, 0.7727, 0.0011], ["In", 0.2712, 0.4869, 0.0008], ["Ga", 0.4863, 0.2772, 0.9964], ["In", 0.7685, 0.9822, 0.0085], ["Ga", 0.5141, 0.7388, 0.0017], ["In", 0.7408, 0.513, 0.9762], ["O", 0.2836, 0.1997, 0.6277], ["Be", 0.1067, 0.0944, 0.7721], ["O", 0.5905, 0.9235, 0.8803], ["Be", 0.7083, 0.0561, 0.6541], ["Pr", 0.0258, 0.9714, 0.9219], ["Pr", 0.5957, 0.2731, 0.7402], ["O", 0.5289, 0.6303, 0.7862], ["O", 0.1189, 0.6147, 0.4626], ["O", 0.3938, 0.1054, 0.8862], ["O", 0.1449, 0.1257, 0.8973], ["O", 0.8416, 0.3177, 0.8417], ["O", 0.1124, 0.1346, 0.4625], ["O", 0.7813, 0.8749, 0.571], ["O", 0.0435, 0.6384, 0.6392], ["O", 0.4013, 0.9843, 0.5044], ["Pr", 0.8602, 0.6396, 0.8597], ["O", 0.6577, 0.8419, 0.792], ["O", 0.8972, 0.0958, 0.8972], ["Pr", 0.5342, 0.9449, 0.5711], ["Pr", 0.646, 0.9535, 0.7305], ["O", 0.8027, 0.4036, 0.6405], ["Pr", 0.8735, 0.3993, 0.7782], ["O", 0.1706, 0.6667, 0.5492], ["Be", 0.888, 0.458, 0.5155], ["Pr", 0.5266, 0.1076, 0.8317], ["O", 0.3928, 0.936, 0.8155], ["Pr", 0.013, 0.2497, 0.8684], ["O", 0.3431, 0.1634, 0.8031], ["Pr", 0.5618, 0.4745, 0.8305], ["O", 0.6442, 0.1089, 0.5614], ["O", 0.2049, 0.7869, 0.6148], ["O", 0.0553, 0.8778, 0.655], ["Pr", 0.1022, 0.5512, 0.7259], ["O", 0.2632, 0.4014, 0.7186], ["O", 0.7549, 0.6243, 0.6081], ["Pr", 0.9457, 0.0227, 0.6171], ["Pr", 0.7866, 0.9904, 0.5109], ["Pr", 0.7113, 0.7921, 0.6437], ["Pr", 0.9202, 0.5033, 0.604], ["O", 0.8752, 0.8693, 0.9777], ["O", 0.686, 0.0141, 0.9546], ["O", 0.8011, 0.2306, 0.7518], ["O", 0.2924, 0.9712, 0.6553], ["O", 0.6199, 0.6519, 0.8813], ["Pr", 0.4892, 0.5724, 0.9244], ["O", 0.1535, 0.0158, 0.601], ["Pr", 0.1482, 0.2619, 0.6793], ["Be", 0.7235, 0.251, 0.8382], ["O", 0.4681, 0.3927, 0.891], ["O", 0.034, 0.7283, 0.7376], ["O", 0.246, 0.5601, 0.9449], ["O", 0.849, 0.8263, 0.8887], ["O", 0.7184, 0.4559, 0.7233], ["O", 0.8079, 0.9663, 0.6674], ["O", 0.0507, 0.5843, 0.8758], ["O", 0.3088, 0.469, 0.5646], ["O", 0.459, 0.7854, 0.952], ["Pr", 0.3501, 0.0376, 0.7452], ["O", 0.4227, 0.2226, 0.5261], ["O", 0.0742, 0.1684, 0.8089], ["Be", 0.0872, 0.7589, 0.6402], ["Pr", 0.2185, 0.2923, 0.5699], ["O", 0.9985, 0.1511, 0.6618], ["Be", 0.3783, 0.3441, 0.7064], ["O", 0.9759, 0.9435, 0.4888], ["Be", 0.2764, 0.0655, 0.6203], ["O", 0.74, 0.1214, 0.82], ["O", 0.2998, 0.6378, 0.6793], ["O", 0.9491, 0.316, 0.9498], ["Pr", 0.943, 0.8907, 0.7182], ["Pr", 0.0323, 0.543, 0.9405], ["O", 0.5944, 0.9803, 0.6398], ["O", 0.5282, 0.2138, 0.9477], ["O", 0.0494, 0.2401, 0.5334], ["Pr", 0.8454, 0.2579, 0.6822], ["Pr", 0.7963, 0.9292, 0.8308], ["Be", 0.9224, 0.2456, 0.5437], ["Pr", 0.7009, 0.653, 0.7524], ["Pr", 0.0059, 0.7373, 0.5056], ["O", 0.6216, 0.3053, 0.8077], ["O", 0.6496, 0.407, 0.9378], ["O", 0.3631, 0.6629, 0.8748], ["O", 0.7283, 0.193, 0.4913], ["O", 0.9028, 0.5819, 0.5324], ["Be", 0.3112, 0.8878, 0.5075], ["O", 0.3517, 0.7883, 0.4796], ["O", 0.2832, 0.9501, 0.95], ["Pr", 0.6333, 0.4878, 0.6575], ["Be", 0.7585, 0.1315, 0.5817], ["Pr", 0.6105, 0.2931, 0.5413], ["O", 0.5801, 0.673, 0.6834], ["O", 0.7628, 0.5458, 0.8078], ["Pr", 0.2232, 0.5681, 0.6185], ["Pr", 0.2353, 0.0335, 0.8448], ["O", 0.6218, 0.648, 0.9756], ["O", 0.268, 0.3531, 0.4882], ["Pr", 0.1045, 0.7843, 0.8004], ["O", 0.1699, 0.1567, 0.7379], ["O", 0.3629, 0.044, 0.5796], ["Pr", 0.2894, 0.5514, 0.5065], ["O", 0.6355, 0.6041, 0.4768], ["Be", 0.8011, 0.1249, 0.7784], ["O", 0.5616, 0.329, 0.6088], ["Be", 0.2027, 0.7805, 0.5683], ["Pr", 0.312, 0.2678, 0.9103], ["Pr", 0.706, 0.7023, 0.5449], ["O", 0.36, 0.3521, 0.9762], ["O", 0.6057, 0.8687, 0.5083], ["O", 0.1375, 0.967, 0.7774], ["O", 0.07, 0.4575, 0.7885], ["O", 0.5409, 0.0888, 0.7626], ["Pr", 0.7064, 0.8025, 0.9296], ["O", 0.6452, 0.2385, 0.881], ["Pr", 0.4917, 0.1742, 0.6419], ["Be", 0.1795, 0.9194, 0.6354], ["O", 0.1969, 0.3501, 0.8626], ["Be", 0.3614, 0.1019, 0.5308], ["O", 0.8705, 0.1262, 0.557], ["O", 0.0732, 0.7367, 0.9585], ["O", 0.8445, 0.5976, 0.9338], ["O", 0.4602, 0.8858, 0.7187], ["Be", 0.2236, 0.0062, 0.5613], ["O", 0.1468, 0.8675, 0.8741], ["O", 0.8382, 0.0067, 0.763], ["O", 0.9153, 0.775, 0.8115], ["O", 0.4016, 0.2156, 0.7047], ["O", 0.2241, 0.1092, 0.53], ["O", 0.906, 0.4277, 0.4695], ["O", 0.2223, 0.8824, 0.5403], ["Be", 0.5705, 0.3203, 0.9123], ["O", 0.8177, 0.7789, 0.4913], ["O", 0.116, 0.4028, 0.6169], ["O", 0.0844, 0.1059, 0.9787], ["O", 0.775, 0.1398, 0.6252], ["Be", 0.1162, 0.1531, 0.5088], ["O", 0.8565, 0.3626, 0.5457], ["O", 0.6547, 0.1461, 0.6883], ["Pr", 0.7622, 0.1956, 0.9319], ["Pr", 0.2519, 0.7658, 0.9246], ["O", 0.543, 0.767, 0.5975], ["O", 0.7806, 0.7867, 0.7115], ["Pr", 0.5035, 0.7853, 0.8338], ["Pr", 0.2295, 0.5371, 0.8415], ["O", 0.4843, 0.4178, 0.7024], ["Pr", 0.2217, 0.3071, 0.7853], ["Pr", 0.3912, 0.5713, 0.7415], ["O", 0.4804, 0.4235, 0.4942], ["O", 0.9988, 0.3806, 0.7082], ["Pr", 0.4132, 0.7969, 0.6618], ["Be", 0.3918, 0.3249, 0.5001], ["O", 0.2316, 0.6388, 0.779], ["Pr", 0.4845, 0.0042, 0.9348], ["O", 0.3757, 0.4456, 0.7998]]}, "definitions": "The barrier for holes is the channel's valence edge less the insulator's, and that for electrons is the insulator's conduction edge less the channel's. By our own rule, the glass's valence edge passes over one filled level for every 20 anions, which in oxides usually puts it 0.2 to 0.7 eV under the highest, and with nitrogen can put it further. Its conduction edge passes over up to as many empty levels that are spread over fewer than ten atoms.", "run_times": ["r²SCAN and HSE06 on the channel's crystal in our DFT code (8 atoms): 279 s on 16 vCPUs (AMD EPYC).", "melt, quench and vibrations of the glass with PET-MAD, 6 runs (101 atoms): 842 to 1,648 s each on 4 vCPUs (AMD EPYC, Intel Xeon).", "r²SCAN relaxation of the glass in our DFT code, 6 runs (101 atoms): 229 to 1,074 s each on 16 vCPUs (AMD EPYC, Intel Xeon).", "levels of the glass in our DFT code, once with HSE06 and twice with dielectric-dependent PBE0, 6 runs (101 atoms): 242 to 368 s each on 16 vCPUs (Intel Xeon).", "melt and quench of the insulator on the channel with PET-MAD, 10 runs (241 atoms): 451 to 1,499 s each on 16 vCPUs (AMD EPYC, Intel Xeon).", "r²SCAN relaxation of the stack in our DFT code, 10 runs (241 atoms): 397 to 1,358 s each on 16 vCPUs (AMD EPYC, Intel Xeon)."]}